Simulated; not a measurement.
{"fragment": "HCl", "formula": "HCl", "covered_by": "H*, 18 in the cell, or 15.4 a nm²", "face": "CoSi(100)", "about": "Part of a network of reactions for the thermal atomic layer deposition of CoSi on itself. The slab was cut from the crystal at rev-vdW-DF2's lattice (a = 4.419 Å), and is 7.5 Å thick, with its lowest 50% of atoms held and Co and Si outermost. In rev-vdW-DF2 it had the lowest surface energy, by only 1 to 3%, of 29 endings of 6 low-index faces that aren't polar, each in its smallest cell, at chemical potentials midway between those of the film's equilibria with its two neighbouring solids. In rev-vdW-DF2's tests of this slab with Cl, CO and an adatom, a finer k-mesh than the energies' moved an energy of adsorption by up to 0.008 eV (0.5%), a wider cell (where the site was the same) by 0.005 eV (0.3%), and more held layers by 0.01 eV (0.7%), where the percentages are of those energies' mean size. The clean slab has no moment in rev-vdW-DF2, but r²SCAN+rVV10 has a magnetic state that is 20 meV an atom lower, which isn't used.", "method": "Plane-wave PAW DFT in our DFT code. rev-vdW-DF2 made the structures and vibrations, from starts that learned potentials proposed, and r²SCAN+rVV10, optB88-vdW and RPBE are single points on those structures. optB88-vdW is close kin to rev-vdW-DF2, so their agreement shows little. RPBE has no dispersion, so it binds large fragments too weakly, to the slab and to each other. A star marks what is adsorbed. Energies are electronic, with no zero-point energy unless they say so. PET-MAD ran with D3 dispersion. The slab is Co48Si48, with its lowest 48 atoms held, in a cell of 1.17 nm² by 25 Å, with a dipole correction. Its k-mesh is 2×2 shifted for structures and 3×3 for energies, which are extrapolated from a Gaussian smearing of 0.2 eV. Each energy had a search for lower electronic states. rev-vdW-DF2's also tested for a magnet, and the other methods have spin only where it found one. In a bond or a structure the slab's atoms are marked (s) and the layer's (l), and z is from the slab's highest atom under the layer alone. Atoms count as bonded within 1.22 times the sum of their covalent radii plus 0.1 Å, and hollows of different stacking aren't told apart. Wavenumbers are with the slab held still, so by the reduced mass the stretch of a bond to one of its atoms is too low, by up to about half where that atom is much the lighter. The layer is held still too, so the stretch of a heavy atom's bond to one of its light atoms can be several times too low. The layer's copies are spectators, and whatever the equation names is added to them. Every structure has that same count, which stay whole on the slab but are arranged anew, and its energy is taken against the layer alone, as its own search arranged it, which needn't be the lowest way. What is added can squeeze the spectators into the rest of a small cell, which can cost more than on a wide face at this coverage. Only a metal atom that is added, bare or in a complex, may bond to spectators, and not if one of its ligands is their like. Any other bond to one counts as another species, and so as another step. Whether such a layer would form, or last at a process's temperature, isn't tested here.", "the_layer_alone_in_rev-vdW-DF2": {"copies_by_their_bonds": {"H to 1 Co and 1 Si": 16, "H to 1 Co": 2}}, "known_errors": ["Against 9 binding energies of H, O and small molecules on Ru, Rh and Ir, derived from measurements, the mean absolute error was 0.33 eV (29% of the mean size) in rev-vdW-DF2, 0.49 (43%) in r²SCAN+rVV10, 0.33 (29%) in optB88-vdW and 0.29 (25%) in RPBE. In rev-vdW-DF2, all of them were too strong. RPBE's error is mostly that of NH₃ and two alkanes, which it binds too weakly or not at all. In rev-vdW-DF2, 7 differences between them of over 0.2 eV (0.61 on average) were 25% off, and 100% had the right sign. So rev-vdW-DF2 missed our pass mark (0.2 eV and 25%, with differences under 50% off and 85% right in sign). Trends between faces are barely tested. No measured case had a halogen, a precursor or a large ligand, or was on Mo or a compound.", "That check is of clean faces. Among spectators only two values were checked, water's binding among O on Ru and CO's barrier to burning among O on Rh (with 0.44 of a layer, against the measured 0.5), and the mean absolute error was 0.18 eV (20% of the mean size) in rev-vdW-DF2, 0.33 (37%) in r²SCAN+rVV10, 0.18 (21%) in optB88-vdW and 0.27 (30%) in RPBE. These are too few for a pass.", "A lower arrangement may exist. A fragment that is no step's reactant has seldom had such a start.", "Of 161 random states and tops on covered faces, a search twice as long from another seed found one lower by over 0.1 eV for 29 (18%), by 1.12 eV at most, and only a higher one for 25. It found one for 1 of the 2 that had none.", "In 14 random cases with no spin in the narrower cells, VASP's r²SCAN+rVV10 gave the saddles' heights over their two ends within 0.008 eV of this program's on average (1.0% of their mean size), and 0.04 eV at worst."], "search": "The learned potential PET-MAD relaxed 68 starts, and then 32 changes to the lowest. Some were set aside, as two spectators came within bonding distance (9 starts); a spectator rose out of contact with the slab (5 starts); it broke up (1 start). Another learned potential relaxed the lowest again. DFT relaxed 5 of the proposed structures.", "reaction": "HCl(g) → HCl*", "its_energy_eV": {"covered": {"rev-vdW-DF2": -0.3, "r²SCAN+rVV10": -0.31, "optB88-vdW": -0.33, "RPBE": 0.03, "range": "0.36 eV, 148% of their mean size (0.03 eV without RPBE)", "signs": "too near zero to tell"}, "clean": {"rev-vdW-DF2": -0.47, "r²SCAN+rVV10": -0.57, "optB88-vdW": -0.47, "RPBE": -0.04}}, "rise_from_the_clean_face_eV": {"rev-vdW-DF2": 0.16, "r²SCAN+rVV10": 0.26, "optB88-vdW": 0.14, "RPBE": 0.07, "range": "0.19 eV, 121% of their mean size (0.12 eV without RPBE)", "signs": "agree"}, "in_rev-vdW-DF2": {"bonded": "no bond to the slab", "bonded_on_the_clean_face": "Cl to 1 Co", "bonds_to_the_slab_Å": "none, and the nearest contact is 2.42 Å", "own_bonds_Å": {"Cl1–H2": 1.32}, "bader_charge_e": -0.08, "bader_charges_e": {"Cl1": -0.34, "H2": 0.27}, "work_function_eV": {"the_layer_alone": 4.63, "with_it": 5.03}, "wavenumbers_cm-1": "20 55 75 353 385 2384", "to_the_nearest_spectators_Å": ["H2–H(l) 2.01", "H2–H(l) 2.24", "Cl1–H(l) 3.09"], "structure_Å": "Cl1 0.00 0.00 3.17; H2 -0.34 -0.52 2.00; H(l) -2.06 -1.04 1.11; H(l) -0.77 -2.52 1.08; H(l) 0.98 2.08 1.11"}, "notes": ["HCl* is bound differently on the clean face (Cl to 1 Co), so the two faces' values are of unlike states."], "run_times": ["a search for a fragment's layers with the learned potential PET-MAD (124 atoms): 2,853 s on 16 vCPUs (AMD EPYC).", "anneals by molecular dynamics, and relaxations with a learned potential, and not DFT (114 atoms): 165 s on one shared H100.", "relaxations with a learned potential, and not DFT, 2 runs (114 to 116 atoms): 1 s each on one shared H100.", "rev-vdW-DF2 relaxation of a slab in our DFT code, 9 runs (114 to 116 atoms): 75 to 452 s each on 16 vCPUs (AMD EPYC, Intel Xeon).", "rev-vdW-DF2 single point on a slab in our DFT code, with a search for lower electronic states, 4 runs (114 to 116 atoms): 140 to 601 s each on 16 vCPUs (AMD EPYC, Intel Xeon).", "a search for a fragment's poses with the learned potential PET-MAD (98 atoms): 253 s on 16 vCPUs (AMD EPYC).", "a search for a fragment's poses among spectators with the learned potential PET-MAD (116 atoms): 313 s on 16 vCPUs (AMD EPYC).", "r²SCAN+rVV10 single point on a slab in our DFT code, with a search for lower electronic states, 2 runs (114 to 116 atoms): 134 to 156 s each on 16 vCPUs (AMD EPYC).", "optB88-vdW single point on a slab in our DFT code, with a search for lower electronic states, 2 runs (114 to 116 atoms): 62 to 101 s each on 16 vCPUs (Intel Xeon).", "RPBE single point on a slab in our DFT code, with a search for lower electronic states, 2 runs (114 to 116 atoms): 60 to 136 s each on 16 vCPUs (Intel Xeon).", "rev-vdW-DF2 force constants of an adsorbate by finite differences in our DFT code (116 atoms): 260 s on 16 vCPUs (AMD EPYC)."]}